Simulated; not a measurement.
{"formula": "Co3RhIr12", "space_group": "P4/mmm", "property": "orbital make-up of the electronic states", "method": {"name": "r²SCAN, with Löwdin's projections of the states", "program": "our DFT code", "known_error": "In our tests on 61 crystals, our DFT code and VASP agreed within 0.05 eV on a centre and 1 point on a share nine times in ten, but another choice of orbitals often changes a share by 10 to 60% of itself, and typically moves a centre by 0.1 eV, or by 0.3 for an early metal's d and 0.7 for a metal's p."}, "notes": ["Our DFT code projects the states on free atoms' orbitals, made orthogonal by Löwdin's method, and our own script averages over energy, so counts and shares are approximate.", "A shell's centre is the mean energy of the middle 80% of its filled states, over all its element's atoms, and its marks are the means around their 10% and 90% points. Its count includes its share of the bonds, so a formally empty shell has one too.", "Energies are from the Fermi level, and states are counted down to −12 eV. A shell may have gaps between its marks, so its centre is a mean and needn't be a level. Weight in a distant band can pull a mark far out, and the centre too.", "Densities of states are of both spins, and are converged to about 5%, except beside narrow peaks and in dips. Those at the Fermi level are averaged over about 0.1 eV, so beside a steep edge they take in its tail.", "The rest of the states lies in shells that aren't named, such as most elements' outer s, or in no orbital, as between the atoms. Most metals' empty p shells aren't projected on, so their neighbours' counts and shares take in part of that weight.", "These states are calculated without spin–orbit coupling, which would split Ir 5d.", "The remaining notes are on the crystal's structure and ground state.", "r²SCAN puts the magnetic metals Cr, Fe and Co too low in energy beside many of their compounds, so one that has been made can seem unstable, most of all where that element is among its competing phases.", "r²SCAN can give a metal moments that are too large, or that the real one lacks, and can choose the wrong order."], "values": {"filled_shells": {"Co 3d": {"electrons_per_atom": 7.6, "centre_eV": -2.88, "lower_mark_eV": -5.3, "upper_mark_eV": -0.7}, "Rh 4d": {"electrons_per_atom": 8.1, "centre_eV": -3.71, "lower_mark_eV": -6.6, "upper_mark_eV": -1.0}, "Ir 5d": {"electrons_per_atom": 7.9, "centre_eV": -3.71, "lower_mark_eV": -6.6, "upper_mark_eV": -0.8}}, "states_at_the_fermi_level_per_eV_per_atom": 0.85, "mean_states_per_eV_per_atom_in_ranges_from_the_fermi_level": {"−1.5 to 0 eV": 1.12, "−0.3 to 0 eV": 1.03, "0 to 0.3 eV": 0.92, "0 to 1.5 eV": 1.01}, "shares_at_the_fermi_level_percent": {"Ir 5d": 70, "Co 3d": 18, "Rh 4d": 6, "the rest": 7}, "states_at_the_fermi_level_per_eV_per_atom_of_its_element": {"Co 3d": 0.8, "Rh 4d": 0.82, "Ir 5d": 0.79}}, "structure": {"cell": {"a": 3.796, "c": 15.182}, "sites": [["Co", "1a", 0, 0, 0], ["Co", "2g", 0, 0, 0.2485], ["Rh", "1b", 0, 0, 0.5], ["Ir", "1c", 0.5, 0.5, 0], ["Ir", "1d", 0.5, 0.5, 0.5], ["Ir", "2h", 0.5, 0.5, 0.2486], ["Ir", "4i", 0, 0.5, 0.1243], ["Ir", "4i", 0, 0.5, 0.373]], "relaxed_in": "r²SCAN", "starting_structure": "a calculated one from the Alexandria database"}, "ground_state": {"method": "r²SCAN", "program": "our DFT code", "energy_above_hull_meV_per_atom": 36, "magnetic_order": "antiferromagnetic"}, "notes_on_the_results": {"notes": ["Within 1.5 eV of the Fermi level the density of states, per eV and atom and averaged over about 0.1 eV, is highest (1.35) at −1.35 eV. Within 1.5 eV of the Fermi level it is lowest (0.70) at the upper end of that range."]}, "run_times": {"this_property": ["Our DFT code, r²SCAN single point with density of states (32 atoms, 135 k-points, 765-point k-mesh for the density of states, spin-polarised): 28 min on 16 vCPUs (Intel Xeon)."]}}